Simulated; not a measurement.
{"formula": "BaVS3", "space_group": "Cc", "property": "refractive index and optical absorption", "method": {"name": "r²SCAN by independent particles, moved to HSE06's gap, without excitons, local fields, phonons or spin–orbit coupling", "program": "dft", "known_error": "We have no test on magnets, and in our tests on 54 other crystals with direct gaps over 1.2 eV, it missed the refractive index measured below the gap by 3% on average."}, "notes": ["HSE06 can open a false gap in a magnetic chalcogenide, pnictide or intermetallic compound of V, Cr, Fe, Co or Ni that is really a metal, or make a real gap far too wide: in one of our tests three times the measured one.", "The onsets share the error of HSE06's gap. In our tests on 44 magnetic insulators of 3d metals, HSE06 missed the measured gap, mostly an edge of absorption, by 0.7 eV on average, and was usually too wide.", "The remaining notes are on the crystal's structure and ground state.", "r²SCAN can choose the wrong magnetic order, or give one to a crystal that really has none."], "caution": "Some of these results are doubtful; see the notes after them.", "structure": {"cell": {"a": 6.882, "b": 11.82, "c": 5.922, "beta": 99.84}, "sites": [["Ba", "4a", 0, 0.1703, 0], ["V", "4a", 0.0161, 0.457, 0.6855], ["S", "4a", 0.017, 0.2975, 0.5146], ["S", "4a", 0.2461, 0.4381, 0.0302], ["S", "4a", 0.2834, 0.0593, 0.4337]], "relaxed_in": "r²SCAN", "starting_structure": "a calculated one from the Open Quantum Materials Database"}, "values": {"refractive_index_at_long_wavelengths": 2.6, "electronic_permittivity": 6.78, "refractive_index_at_589_nm": 3.04, "refractive_index_at_589_nm_by_polarisation": {"nearly perpendicular to the bc plane": 2.78, "along b": 3.1, "at 4° from c": 3.23}, "birefringence_at_long_wavelengths": 0.258, "birefringence_at_589_nm": 0.449, "abbe_number": null, "onset_of_direct_absorption_at_1_per_μm_eV": 2.19, "onset_above_band_gap_eV": 0.09, "onset_of_direct_absorption_at_10_per_μm_eV": 2.31, "direct_absorption_at_589_nm_per_μm": 0.12, "efficiency_of_an_ideal_solar_cell_0.5_μm_thick_by_direct_absorption_percent": 18.5}, "ground_state": {"method": "r²SCAN", "program": "dft", "energy_above_hull_meV_per_atom": 6, "magnetic_order": "ferromagnetic", "kind_of_order_is_decided_in_this_method": false}, "notes_on_the_results": {"notes": ["Every transition is moved up by 1.37 eV, which makes the least direct gap 2.10 eV, as in HSE06. That is also its band gap.", "The transition across r²SCAN's least direct gap, at Γ, is weak: its Kane energy 2|p|²/m is 0.02 eV, as a mean over polarisations. The first transition at that point whose mean Kane energy is 1 eV or more lies 2.41 eV higher.", "Some polarisation reaches 1 per μm at 2.15 eV, and at 2.23 eV all of them do, a spread of 0.08 eV. The first polarisation lies at 19° from a and the last at 23° from c, 84° apart.", "Up to 9 eV, the mean ε₂, smoothed by 0.1 eV, has peaks of 3.6 at 2.5 eV, 8.8 at 4.4 eV and 7.4 at 5.8 eV.", "Light of 589 nm lies above the direct gap, so the index there is the real part of a complex one, which we haven't tested and which can change fast with the wavelength. The mean index doesn't rise from 656 nm to 486, where it is 2.87 and 2.77, so it has no Abbe number.", "Sunlight (AM1.5G) offers 12.5 mA/cm² above the band gap of 2.10 eV, of which a film 500 nm thick on a mirror, with no reflection at its front, absorbs 11.2. With only the radiative loss of a perfect absorber with that gap, a film's efficiency would be 18.5%. That is as uncertain as the absorption near the edge.", "The shift exceeds the gap that it corrects, so the strength of the absorption near the edge is uncertain. Where that absorption is strong, the index is uncertain too, even at long wavelengths. In a magnet one shift for all transitions is crude, and those within an ion's own shell, which colour many such crystals, are missing.", "The remaining notes are on the crystal's structure and ground state.", "The magnetic order is undecided, since the lowest states are too close to rank with confidence.", "The gap depends on the order: in r²SCAN and on the same k-points, another state, with opposed spins and no net moment, has a gap that is 0.11 eV wider.", "Without a U, the gap in r²SCAN of a compound with moments on an open d shell can be several times too narrow."]}, "run_times": {"this_property": ["HSE06 single point with band energies (10 atoms, 36 k-points, bands at 5 k-points, spin-polarised): 40 s on 16 vCPUs (AMD EPYC).", "r²SCAN single point with independent-particle optics (10 atoms, 192 k-points, 107 bands, k·p interpolation between the k-points, spin-polarised): 61 s on 16 vCPUs (AMD EPYC).", "r²SCAN single point with independent-particle optics (10 atoms, 192 k-points, 1 k-point for the optics, 36 empty bands, spin-polarised): 51 s on 16 vCPUs (AMD EPYC).", "Together these used 41 vCPU-minutes."]}}